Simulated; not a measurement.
{"formula": "Rb2Hg3S4", "space_group": "Ibam", "property": "point defect", "of": {"defect": "Hg on S's site"}, "method": {"name": "r²SCAN+rVV10 supercell at one k-point, searched from several starting structures in PBEsol, corrected for its size, and set against HSE06's band edges", "program": "VASP 6.6.1, with our DFT code for the band edges and the permittivity, and pydefect 0.10.1 for the correction"}, "notes": ["Charges from +2 to −4 were calculated, in a supercell of 54 atoms whose images lie 11.3 Å apart. There, at one mean-value k-point, away from Γ, VASP relaxed 21 defect structures with PBEsol, and then, with r²SCAN+rVV10, the best at each charge that the defect held. A relaxation stops, often at its first step in the second functional, once it is predicted to gain under 4 meV more in the first or 8 meV in the second, and that gain is counted. One that runs out of steps may have up to 50 meV left. The size correction (after Kumagai and Oba) uses a static permittivity of 9 to 28 by axis.", "The remaining notes are on the crystal's structure and ground state.", "The gap in r²SCAN+rVV10 is typically 20 to 30% too narrow, by our tests."], "caution": "Some of these results are doubtful; see the notes after them.", "structure": {"cell": {"a": 6.2, "b": 11.28, "c": 14.029}, "sites": [["Rb", "8j", 0.2379, 0.3797, 0], ["Hg", "4a", 0, 0, 0.25], ["Hg", "8g", 0, 0.3435, 0.25], ["S", "16k", 0.2256, 0.1316, 0.1354]], "relaxed_in": "r²SCAN+rVV10", "starting_structure": "a calculated one from the Open Quantum Materials Database"}, "values": {"host_band_gap_eV": 2.73, "stable_charges": [2, 0, -2, -4], "further_charges_may_be_stable": true, "transition_levels": [{"charges": "+2/0", "above_valence_band_eV": 1.53, "below_conduction_band_eV": 1.19}, {"charges": "0/-2", "above_valence_band_eV": 2.21, "below_conduction_band_eV": 0.51}, {"charges": "-2/-4", "above_valence_band_eV": 2.7, "below_conduction_band_eV": 0.03}], "formation_energy_with_fermi_level_at_valence_band_top_eV": {"+2": -1.62, "+1": 0.0, "0": 1.45, "-1": 3.91, "-2": 5.87, "-3": 8.7, "-4": 11.26}, "formation_energy_with_fermi_level_in_mid_gap_eV": 1.11, "growth_for_these_energies": {"favours_the_defect": "most", "chemical_potentials_from_elements_at_0_K_eV": {"Hg": 0.0, "S": -0.68}, "in_equilibrium_with": ["elemental Hg", "solid Rb₂HgS₂ from our own calculations"]}, "opposite_growth": {"chemical_potentials_from_elements_at_0_K_eV": {"Hg": -0.43, "S": -0.05}, "in_equilibrium_with": ["solid HgS from the Materials Project", "solid Rb₂S₅ from the Materials Project"], "adds_to_formation_energy_eV": 1.05}, "capture_of_a_carrier": {"charge_before": 0, "captures": "hole", "zero_phonon_line_eV": 1.45, "relaxation_energy_eV": 0.79, "mean_phonon_energy_meV": 13, "huang_rhys_factor": null, "classical_barrier_to_nonradiative_capture_eV": 0.14, "emission_peak_if_radiative_eV": 0.66, "emission_width_at_300_K_eV": 0.48}}, "ground_state": {"method": "r²SCAN+rVV10", "program": "our DFT code", "energy_above_hull_meV_per_atom": 0, "magnetic_order": "none"}, "notes_on_the_results": {"notes": ["Aligned by the mean electrostatic potential, HSE06's valence-band top lies 0.39 eV below r²SCAN+rVV10's, and its conduction-band bottom 0.24 eV above r²SCAN+rVV10's, whose gap is 2.11 eV with the supercell's settings. These values leave out spin–orbit coupling, which hardly changes the ground state's gap. Unless it is said below, a deep level stays put while those edges move, so its depth changes by that edge's shift.", "The level (+2/0) takes more than one electron at once, but there the charge +1 lies 0.08 eV higher, so near that a negative U isn't shown. The level (0/−2) takes more than one electron at once (negative U), and there the charge −1 lies 0.25 eV higher. The level (−2/−4) takes more than one electron at once (negative U), and there the charge −3 lies 0.14 eV higher.", "At a charge of −4, it has 3 Hg at 2.87 to 2.91 Å, 1 S at 3.03 Å and 4 Rb at 3.27 to 3.93 Å, where S had 2 Hg at 2.36 to 2.60 Å and 3 Rb at 3.38 to 3.70 Å, and lies 0.9 Å off the site, and 3 Hg atoms have moved 0.8 to 1.0 Å off their sites. At a charge of −2, it has 1 S at 2.41 Å and 2 Hg at 2.62 to 2.74 Å, where S had 2 Hg at 2.36 to 2.60 Å, and lies 0.4 Å off the site, and one S atom has moved 1.2 Å towards the defect's site. At a charge of 0, it has 3 Hg at 2.96 to 3.22 Å, 4 Rb at 3.23 to 3.71 Å and 1 S at 3.43 Å, where S had 3 Hg at 2.36 to 3.20 Å and 4 Rb at 3.38 to 3.70 Å, and lies 0.6 Å off the site, and one Hg atom has moved 0.9 Å off its site. At a charge of +2, it has 4 Hg at 2.96 to 3.52 Å and 4 Rb at 3.60 to 3.95 Å, where S had 3 Hg at 2.36 to 3.20 Å and 4 Rb at 3.38 to 3.70 Å, and lies 0.3 Å off the site, and one Hg atom has moved 1.1 Å away from the defect's site.", "At a charge of 0 the defect can capture a hole from the valence-band top, which frees 1.45 eV. The atoms then move, by 24.8 amu^½ Å in mass-weighted distance, and give 0.79 eV to phonons, so the emission peaks at 0.66 eV. Of that relaxation, 0.23 eV is the correction for the cell's size, mostly for the ions' polarisation beyond it. The motion and its forces are only those within the cell. By the forces that set off that motion, the phonons' mean energy is 13 meV, and so the Huang–Rhys factor is 58. That makes the band 0.24 eV wide at half its height in the cold, and 0.48 eV at 300 K. The two states' parabolas cross 0.14 eV up, which is the classical barrier to capture without light. Any error in HSE06's gap passes into these energies. This capture is at the level (+1/0), 1.45 eV above the valence-band top and 1.28 eV below the conduction-band bottom. That isn't among the levels above, since the state at a charge of +1 misses being stable by 0.08 eV where it comes nearest. In that state, with one unpaired electron and 71% of the atoms' spin on two Hg and one S, it has 3 Hg at 2.80 to 3.33 Å and 3 Rb at 3.50 to 3.54 Å, where S had 3 Hg at 2.36 to 3.20 Å and 3 Rb at 3.38 to 3.57 Å, and lies 0.4 Å off the site. Stiff modes rule the phonons' mean energy, and far softer ones the atoms' motion, so that Huang–Rhys factor can't be trusted. The hole is taken from its band's edge, though by this method it first traps itself in this crystal, by perhaps 0.24 eV, which would lower the zero-phonon line by as much. In our tests in GaN, this method's emission peaks were 0.15 to 0.9 eV too low.", "That near the conduction-band bottom, and at so high a charge, (−2/−4) may not lie in the gap at all, given the error of the correction for the cell's size.", "With the Fermi level less than 0.81 eV above the valence-band top its energy is below zero, so it would form until it had pushed the Fermi level back.", "The level (−2/−4) lies inside r²SCAN's own conduction band, and would leave the gap if it moved with that edge to HSE06's. Only the nearest neighbours are listed, so longer bonds may be left out. HSE06 often makes so wide a gap too narrow, by a few tenths of an eV or, in the widest, by over 2 eV, so levels may lie further from one edge or both than is given, and one just inside the true gap may be missed. The edges' error also passes into the formation energies of charged states, and of those with a shallow or localised carrier."], "on_the_method": {"known_error": "This sort of defect wasn't checked systematically, but donors' levels deeper than 0.1 eV were 0.4 eV from measured ones on average, and anion vacancies' 0.6 eV; formation energies were 0.5 eV off for Schottky and Frenkel pairs, nearly all in halides, and a like calculation of neutral oxygen vacancies was 0.8 eV off."}}, "run_times": {"this_property": ["Our DFT code, r²SCAN single point, 2 runs (18 atoms): 13 s (24 k-points) and 29 s (80 k-points) on 4 vCPUs (Intel Xeon).", "Our DFT code, r²SCAN single point with band energies, 2 runs (18 atoms, 24 k-points): 11 s (bands at 33 k-points) and 16 s (bands at 59 k-points) on 16 vCPUs (Intel Xeon).", "Our DFT code, r²SCAN single point with band energies (18 atoms, 45 k-points, bands at 4 k-points): 19 s on 4 vCPUs (Intel Xeon).", "Our DFT code, HSE06 single point with band energies (18 atoms, 24 k-points, bands at 2 k-points): 3.3 min on 16 vCPUs (Intel Xeon).", "Our DFT code, r²SCAN DFPT Γ-point phonons, permittivity and Born charges with their ground state (18 atoms, 45 k-points, further k-points of its own for the field's response): 2.4 min on 16 vCPUs (Intel Xeon).", "pydefect, finite-size charge corrections, 26 runs: 1 to 3 s each on 4 vCPUs (AMD EPYC), summing to 59 s.", "Its runs, timed or not, include those on the perfect crystal, and any on an element, but not those behind its hull of competing phases."]}}